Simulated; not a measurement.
{"series": "A metal's adatom takes a ligand from the terrace and desorbs (the metal and its face: Mo on Mo(110); the atoms of that element that it already has: 3; its other ligands, which are O atoms: 1; the atoms of that element on the cell's terrace: 1)", "what_changes": "the element that it takes", "about": "These values are gathered from the members' own records, and the series may have further members that aren't given here. A pair of members is compared in the methods that have both. The methods disagree on it if two put it in opposite orders, each by more than any stated margin, and it's otherwise too close to tell if one is within that margin. Signs are counted likewise. A percentage is null where the mean size is within the margin. Agreement between methods doesn't show that they're right.", "quantities": [{"quantity": "the reaction energy of the ligand's uptake, to the lowest adsorbed product found, in eV", "methods_and_checks": ["Plane-wave PAW DFT on slabs in the DFT code, with no zero-point terms. A learned potential proposed the structures, r²SCAN+rVV10 converged them, and any other method is a single point on those. This sort of step hasn't been checked against measurements. In a related check of 14 measured bonds of H, O, Cl and I atoms to metals, r²SCAN+rVV10 overbound by a mean 12% (28% in the four with a halogen), where RPBE erred by 5%. RPBE has no dispersion term, so can put a state that dispersion binds, as it does a large adsorbed molecule, far too high. The methods' agreement is therefore also counted without it."], "members": [{"member": "F", "note": "Its own record lists a doubt. It counts from a form of the surface 0.12 eV below the prepared one. One of its adsorbed product's ligands still sits in a hollow of the terrace.", "r²SCAN+rVV10": 0.68, "rev-vdW-DF2": 0.62, "RPBE": 0.65}, {"member": "Cl", "note": "It counts from a form of the surface 0.12 eV below the prepared one. One of its adsorbed product's ligands still sits in a hollow of the terrace.", "r²SCAN+rVV10": 1.17, "rev-vdW-DF2": 1.1, "RPBE": 0.91}], "agreement": {"margin": 0.03, "all methods but RPBE": {"on_each_member's_sign": {"agree": 2, "disagree": 0}, "on_each_pair's_order": {"agree": 1, "disagree": 0}}, "all methods": {"on_each_member's_sign": {"agree": 2, "disagree": 0}, "on_each_pair's_order": {"agree": 1, "disagree": 0}}, "rev-vdW-DF2 against r²SCAN+rVV10": {"on_each_member's_sign": {"agree": 2, "disagree": 0}, "on_each_pair's_order": {"agree": 1, "disagree": 0}, "mean_difference": -0.065, "mean_absolute_difference_as_percent_of_the_mean_size": 7.0, "mean_absolute_difference_in_changes_between_members_as_percent_of_their_mean_size": 2.0}, "RPBE against r²SCAN+rVV10": {"on_each_member's_sign": {"agree": 2, "disagree": 0}, "on_each_pair's_order": {"agree": 1, "disagree": 0}, "mean_difference": -0.145, "mean_absolute_difference_as_percent_of_the_mean_size": 15.7, "mean_absolute_difference_in_changes_between_members_as_percent_of_their_mean_size": 46.9}}}, {"quantity": "the desorption energy of the lowest adsorbed product found, in eV", "methods_and_checks": ["Plane-wave PAW DFT on slabs in the DFT code, with no zero-point terms. A learned potential proposed the structures, r²SCAN+rVV10 converged them, and any other method is a single point on those. This sort of step hasn't been checked against measurements. In a related check of 14 measured bonds of H, O, Cl and I atoms to metals, r²SCAN+rVV10 overbound by a mean 12% (28% in the four with a halogen), where RPBE erred by 5%. RPBE has no dispersion term, so can put a state that dispersion binds, as it does a large adsorbed molecule, far too high. The methods' agreement is therefore also counted without it."], "members": [{"member": "F", "note": "Its own record lists a doubt. One of its adsorbed product's ligands still sits in a hollow of the terrace.", "r²SCAN+rVV10": 4.19, "rev-vdW-DF2": 3.61, "RPBE": 1.99}, {"member": "Cl", "note": "One of its adsorbed product's ligands still sits in a hollow of the terrace.", "r²SCAN+rVV10": 6.79, "rev-vdW-DF2": 6.07, "RPBE": 3.87}], "agreement": {"margin": 0.03, "all methods but RPBE": {"on_each_member's_sign": {"agree": 2, "disagree": 0}, "on_each_pair's_order": {"agree": 1, "disagree": 0}}, "all methods": {"on_each_member's_sign": {"agree": 2, "disagree": 0}, "on_each_pair's_order": {"agree": 1, "disagree": 0}}, "rev-vdW-DF2 against r²SCAN+rVV10": {"on_each_member's_sign": {"agree": 2, "disagree": 0}, "on_each_pair's_order": {"agree": 1, "disagree": 0}, "mean_difference": -0.65, "mean_absolute_difference_as_percent_of_the_mean_size": 11.8, "mean_absolute_difference_in_changes_between_members_as_percent_of_their_mean_size": 5.4}, "RPBE against r²SCAN+rVV10": {"on_each_member's_sign": {"agree": 2, "disagree": 0}, "on_each_pair's_order": {"agree": 1, "disagree": 0}, "mean_difference": -2.56, "mean_absolute_difference_as_percent_of_the_mean_size": 46.6, "mean_absolute_difference_in_changes_between_members_as_percent_of_their_mean_size": 27.7}}}, {"quantity": "the reaction energy, to the product in the gas, in eV", "methods_and_checks": ["Plane-wave PAW DFT on slabs in the DFT code, with no zero-point terms. A learned potential proposed the structures, r²SCAN+rVV10 converged them, and any other method is a single point on those. This sort of step hasn't been checked against measurements. In a related check of 14 measured bonds of H, O, Cl and I atoms to metals, r²SCAN+rVV10 overbound by a mean 12% (28% in the four with a halogen), where RPBE erred by 5%. RPBE has no dispersion term, so can put a state that dispersion binds, as it does a large adsorbed molecule, far too high. The methods' agreement is therefore also counted without it."], "members": [{"member": "F", "note": "Its own record lists a doubt. It counts from a form of the surface 0.12 eV below the prepared one. One of its adsorbed product's ligands still sits in a hollow of the terrace.", "r²SCAN+rVV10": 4.87, "rev-vdW-DF2": 4.23, "RPBE": 2.64}, {"member": "Cl", "note": "It counts from a form of the surface 0.12 eV below the prepared one. One of its adsorbed product's ligands still sits in a hollow of the terrace.", "r²SCAN+rVV10": 7.96, "rev-vdW-DF2": 7.18, "RPBE": 4.78}], "agreement": {"margin": 0.03, "all methods but RPBE": {"on_each_member's_sign": {"agree": 2, "disagree": 0}, "on_each_pair's_order": {"agree": 1, "disagree": 0}}, "all methods": {"on_each_member's_sign": {"agree": 2, "disagree": 0}, "on_each_pair's_order": {"agree": 1, "disagree": 0}}, "rev-vdW-DF2 against r²SCAN+rVV10": {"on_each_member's_sign": {"agree": 2, "disagree": 0}, "on_each_pair's_order": {"agree": 1, "disagree": 0}, "mean_difference": -0.71, "mean_absolute_difference_as_percent_of_the_mean_size": 11.1, "mean_absolute_difference_in_changes_between_members_as_percent_of_their_mean_size": 4.5}, "RPBE against r²SCAN+rVV10": {"on_each_member's_sign": {"agree": 2, "disagree": 0}, "on_each_pair's_order": {"agree": 1, "disagree": 0}, "mean_difference": -2.71, "mean_absolute_difference_as_percent_of_the_mean_size": 42.2, "mean_absolute_difference_in_changes_between_members_as_percent_of_their_mean_size": 30.7}}}]}